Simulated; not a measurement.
{"formula": "KSrMoCl6", "space_group": "P-31c", "property": "refractive index and optical absorption", "method": {"name": "r²SCAN+U+rVV10 by independent particles, moved to HSE06's gap, without excitons, local fields, phonons or spin–orbit coupling", "program": "dft", "known_error": "We have no test on magnets, and in our tests on 54 other crystals with direct gaps over 1.2 eV, it missed the refractive index measured below the gap by 3% on average."}, "notes": ["In a magnet one shift for all transitions is crude, and those within an ion's own shell, which colour many such crystals, are missing.", "The onsets share the error of HSE06's gap. In our one test on a magnet of a 4d or 5d metal HSE06's gap was about 2 eV wider than the measured one, and in 44 magnetic insulators of 3d metals it missed by 0.7 eV on average.", "Coordinates of k are in the reciprocal axes of the conventional cell.", "The remaining notes are on the crystal's structure and ground state.", "r²SCAN+U+rVV10 can choose the wrong magnetic order, or give one to a crystal that really has none."], "caution": "The crystal's structure or ground state is in some doubt; see the notes after the results.", "structure": {"cell": {"a": 7.066, "c": 12.436}, "sites": [["K", "2b", 0, 0, 0], ["Sr", "2c", "1/3", "2/3", 0.25], ["Mo", "2d", "2/3", "1/3", 0.25], ["Cl", "12i", 0.0435, 0.3858, 0.6339]], "relaxed_in": "r²SCAN+U+rVV10 (U = 2.7 eV on Mo)", "starting_structure": "a calculated one from the Alexandria database"}, "values": {"refractive_index_at_long_wavelengths": 1.73, "electronic_permittivity": 3.01, "refractive_index_at_589_nm": 1.77, "refractive_index_at_589_nm_by_polarisation": {"across c": 1.78, "along c": 1.75}, "birefringence_at_long_wavelengths": 0.021, "birefringence_at_589_nm": 0.022, "abbe_number": 30, "onset_of_direct_absorption_at_1_per_μm_eV": 4.21, "onset_above_band_gap_eV": 0.39, "onset_of_direct_absorption_at_10_per_μm_eV": 5.49, "direct_absorption_at_589_nm_per_μm": 0, "efficiency_of_an_ideal_solar_cell_0.5_μm_thick_by_direct_absorption_percent": 0.0}, "ground_state": {"method": "r²SCAN+U+rVV10", "program": "dft", "energy_above_hull_meV_per_atom": 42, "magnetic_order": "ferromagnetic", "kind_of_order_is_decided_in_this_method": false}, "notes_on_the_results": {"notes": ["Every transition is moved up by 0.19 eV, which makes the least direct gap 4.11 eV, as in HSE06. The band gap in HSE06 is 3.82 eV, and without a phonon or the flip of a spin nothing is absorbed between the two.", "The transition across r²SCAN+U+rVV10's least direct gap, at a point near k = (0.5, −0.22, 0.33), is forbidden or nearly so: its Kane energy 2|p|²/m is under 0.01 eV. The first transition at that point whose mean Kane energy is 1 eV or more lies 1.49 eV higher.", "The polarisations' onsets lie close together: their spread, from where one reaches 1 per μm to where all do, is 0.07 eV.", "Up to 11 eV, the mean ε₂, smoothed by 0.1 eV, has 5 peaks, of which the lowest in energy and the most prominent are 0.18 at 4.4 eV, 3.1 at 6.0 eV, 5.0 at 6.8 eV and 3.1 at 7.8 eV.", "The remaining notes are on the crystal's structure and ground state.", "The magnetic order is undecided, since the lowest states are too close to rank with confidence. The spins lie 7.1 Å or more apart and hardly couple, so they would be paramagnetic at all but the lowest temperatures.", "The gap depends on the order: in r²SCAN+U+rVV10 and on the same k-points, another state, with opposed spins and no net moment, has a gap that is 0.08 eV wider.", "The gap in r²SCAN+U+rVV10 may be too narrow, but a U on Mo or W can also open a gap in a crystal that is really a metal."]}, "run_times": {"this_property": ["HSE06 single point with band energies (18 atoms, 12 k-points, bands at 4 k-points, spin-polarised): 27 s on 16 vCPUs (AMD EPYC).", "PBEsol+U single point (18 atoms, 2×2×2 k-mesh, spin-polarised): 20 s on 4 vCPUs (Intel Xeon).", "HSE06 single point (18 atoms, 12 k-points, spin-polarised): 23 s on 16 vCPUs (Intel Xeon).", "r²SCAN+U+rVV10 single point with independent-particle optics (18 atoms, 75 k-points, 193 bands, k·p interpolation between the k-points, spin-polarised): 70 s on 16 vCPUs (Intel Xeon).", "r²SCAN+U+rVV10 single point with independent-particle optics (18 atoms, 75 k-points, 1 k-point for the optics, 66 empty bands, spin-polarised): 24 s on 16 vCPUs (AMD EPYC).", "Together these used 40 vCPU-minutes."]}}